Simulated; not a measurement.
{"property": "adsorption energy", "adsorbate": "Ru(chd)(CO)3", "adsorbate_name": "tricarbonyl(1,3-cyclohexadiene)ruthenium", "adsorbate_formula": "C9H8O3Ru", "surface": "W(110), with half a layer of O in threefold hollows (2×1)", "series": ["Adsorption of compounds of Ru on W(110), with half a layer of O in threefold hollows (2×1), changing the ligands", "Adsorption of Ru(chd)(CO)3 on metals with adsorbed O, changing the metal, with its usual cover of O"], "definition": "The energy of the slab with one adsorbate, less those of the relaxed clean slab and the free adsorbate, so that a negative one means binding. It has no zero-point, thermal or spin–orbit term.", "method": "Plane-wave PAW DFT, with a dipole correction and Gaussian smearing of 0.2 eV, extrapolated to none. r²SCAN+rVV10 relaxed the slabs at a cutoff of 570 eV with a Γ-centred 3×3 mesh. rev-vdW-DF2 and vdW-DF2 each relaxed the lowest structure and its references again, with no search of its own (so a looser form may be lower in it) and with the slab scaled to its own lattice, at 510 eV (570 for vdW-DF2). The free adsorbate is in a box, at Γ with 0.01 eV of smearing, relaxed from a conformer that the learned potential OrbMol chose. The DFT code's cutoffs are the middle of a smooth edge, and its single points have its search for lower electronic states. The slab's runs have no spin, and that with the adsorbate was tested for a magnetic state.", "slab": "The slab was cut from the bulk crystal, with 4 atomic layers. The lowest 2 are held at the bulk's places. Its cell has 64 W and 8 O, and one adsorbate on one side, which is 0.88 per nm².", "search": "The learned potential PET-MAD with D3 and another learned potential proposed poses from 240 starts and 48 further moves. DFT took a few steps in 14 trials, and went on to relax 3. The search was for the whole molecule, and didn't look for its reactions, whose products may lie much lower. A further search with PET-MAD, from 80 more starts, let the molecule's ligands slip on its metal, and DFT's trials include its best whole poses. Starts were put in contact, so a barrier may lie between the gas and a structure here.", "known_errors": "This sort of face wasn't checked against measurements. On others r²SCAN+rVV10 mostly bound small adsorbates too strongly, with mean errors of 23% for atoms, radicals and CO on bare metals, 31% for other molecules there and 41% on bare conducting compounds. Against the RPA on its own structures, on Cu, Ru, Mo and TiN, r²SCAN+rVV10 bound molecules more strongly by 0.42 eV on average (44%, in 38 cases), and atoms and radicals by 0.45 eV (12%, in 17). rev-vdW-DF2 did so by 21% and 13%. In 70 random cases, two searches that were at least as thorough as this one differed by over 0.05 eV in five (by up to 1.2 eV, or about 50%), and in a sixth only one of them found a minimum with the molecule whole. So a lower structure is missed in a few per cent or more. In 25 cases, 1.3 to 2 times the area moved the energy by 0.02 eV on average (1%), and 0.19 at most. On ten metallic faces two more held layers moved CO's and O's energies by 0.06 eV on average (2%), and by 0.13 at most.", "adsorption_energy_eV": {"r²SCAN+rVV10": -2.66, "rev-vdW-DF2": -2.2, "vdW-DF2": -0.38}, "agreement": "The 3 functionals agree on the sign. They span 2.28 eV, or 86% of r²SCAN+rVV10's value.", "in_r²SCAN+rVV10": {"geometry": {"about": "A bond here is a distance within 0.4 Å of the sum of two covalent radii, or 0.3 Å with H.", "binding": "2 of its C are each bonded to 3 W of the surface; its Ru is bonded to 1 W of the surface; 2 of its O are each bonded to 1 W of the surface. Within the slab 2 W–O bonds opened and 2 W–O bonds formed.", "bonds_to_the_surface": {"adsorbate C (which had bonds to 1 O and 1 Ru) to surface W (which had 1 O among its neighbours)": {"ang": [2.1, 2.31, 2.35], "bond_index_ICOBI": [0.64, 0.27, 0.22]}, "adsorbate C (which had bonds to 1 O and 1 Ru) to surface W (which had 2 O among its neighbours)": {"ang": [2.12, 2.41, 2.41], "bond_index_ICOBI": [0.55, 0.29, 0.32]}, "adsorbate Ru (which had bonds to 7 C) to surface W (which had 2 O among its neighbours)": {"ang": [2.9], "bond_index_ICOBI": [0.2]}, "adsorbate O (which had bonds to 1 C) to surface W (which had 1 O among its neighbours)": {"ang": [2.16, 2.17], "bond_index_ICOBI": [0.36, 0.35]}}, "height_of_its_lowest_C_over_the_outermost_O_ang": 0.38, "its_most_changed_bonds_free_and_adsorbed_ang": {"Ru–C": [[1.914, 2.044], [1.914, 2.035], [2.223, 2.288], [2.224, 2.287]], "C–O": [[1.146, 1.271], [1.146, 1.264], [1.146, 1.139]], "C–C": [[1.434, 1.412], [1.433, 1.411], [1.415, 1.429], [1.536, 1.54]]}, "largest_move_in_the_slab_but_for_H_ang": {"O": 2.76}, "shortest_distance_to_its_periodic_images_ang": 5.42}, "parts_of_the_energy_eV": {"straining_the_slab": 1.13, "straining_the_adsorbate": 3.22, "between_its_periodic_images_without_the_slab": -0.02, "joining_the_two_in_those_shapes": -6.99}, "rVV10's_term_within_the_whole_eV": -1.15, "bader_charges_e": {"net_on_the_adsorbate's_atoms": -1.43, "at_its_closest_bonds_before_and_after": {"adsorbate Ru (which had bonds to 7 C)": [0.85, 0.64], "adsorbate O (which had bonds to 1 C)": [-1.19, -1.13], "surface W (which had 1 O among its neighbours)": [0.38, 0.65], "adsorbate C (which had bonds to 1 O and 1 Ru)": [0.99, 0.14]}}, "dipole_of_the_free_adsorbate_debye": 3.11, "work_function_clean_and_covered_eV": [5.13, 4.12], "d_band_centre_of_the_clean_site_from_the_fermi_level_eV": {"W": -0.18}, "other_relaxed_structures": [{"binding": "2 of its C are each bonded to 3 W of the surface; 1 of its O is bonded to 2 W of the surface; 1 of its O is bonded to 1 W of the surface.", "closest_bonds": ["adsorbate C (which had bonds to 1 O and 1 Ru) to surface W (which had 2 O among its neighbours), 2.19 Å", "adsorbate C (which had bonds to 1 O and 1 Ru) to surface W (which had 2 O among its neighbours), 2.21 Å"], "energy_from_the_same_zero_eV": -1.88}, {"binding": "It is split into C8H8O2Ru (bonded to the surface's W) and CO (bonded to the surface's W). Within the adsorbate 1 Ru–C bond opened.", "energy_from_the_same_zero_eV": -1.99}], "structure": {"about": "In Å, from the slab's nearest atom, with z along the outward normal.", "cell_ang": [[10.951, 0.0, 0.0], [-3.65, 10.325, 0.0], [0.0, 0.0, 29.0]], "adsorbate": ["Ru -1.39 -0.99 2.43", "C -0.79 -0.73 5.50", "C -1.48 -2.10 5.34", "C -1.26 -2.68 3.96", "C -0.01 -2.52 3.33", "C 0.59 -1.22 3.44", "C -0.13 -0.29 4.21", "H 0.00 -0.78 6.26", "H -1.50 0.02 5.84", "H -1.08 -2.82 6.07", "H -2.55 -2.03 5.54", "H -1.84 -3.56 3.70", "H 0.42 -3.29 2.69", "H 1.47 -0.96 2.88", "H 0.18 0.75 4.15", "C -2.79 -0.24 3.47", "O -3.62 0.19 4.12", "C -2.91 -1.97 1.51", "O -3.85 -2.65 2.03", "C -1.13 0.84 1.56", "O -1.35 2.00 2.05"], "nearest_atoms_of_the_slab": ["W 0.00 0.00 0.00", "O 2.40 -1.70 1.13", "W -1.65 -2.68 -0.03", "W -4.51 -2.60 -0.03", "W -0.93 2.61 0.01", "W -2.68 -0.11 -0.01", "O -5.87 -1.60 1.14", "O 1.55 0.89 1.16", "O -2.14 -4.41 1.11", "O 0.65 3.50 1.14", "W 0.98 -2.53 -0.04", "O -4.04 0.92 1.14", "W -3.56 2.50 -0.04", "W -3.60 -5.13 -0.10", "W 2.81 -0.02 -0.08", "O 3.28 -4.33 1.12", "W -0.75 -5.26 -0.04", "W -5.49 0.00 -0.02", "W 1.86 -5.15 -0.09", "W -3.54 -1.35 -2.23", "W 1.95 2.51 -0.04", "W -1.71 1.24 -2.24"]}}, "as_the_other_functionals_relaxed_it": {"rev-vdW-DF2": {"lattice_longer_by_percent": 0.3, "bond_from_its_C_to_W_ang": 2.11}, "vdW-DF2": {"lattice_longer_by_percent": 2.7, "binding": "2 of its C are each bonded to 3 W of the surface; 2 of its O are each bonded to 1 W of the surface. Within the slab 2 W–O bonds opened and 2 W–O bonds formed.", "bond_from_its_C_to_W_ang": 2.15}}, "orbital_levels_from_the_vacuum_eV": {"about": "An empty level within 1.2 eV of the vacuum is left out.", "r²SCAN+rVV10": {"free_adsorbate": {"highest_filled": -5.76, "lowest_empty": -1.55}}}, "runs_below": "They are those on the slab with its adsorbate, and any that ran out of memory. The references' had like inputs, and are left out with their warnings. The first steps were stopped after six on purpose, which the DFT code can call a failure.", "run_times": ["relaxations with a learned potential, and not DFT (93 atoms): 32 s on one shared H100.", "search for poses with the learned potential PET-MAD-S 1.6.0 and D3, 2 runs (93 atoms): 880 to 1,317 s each on 16 vCPUs (Intel Xeon).", "r²SCAN+rVV10 first steps from several poses in the DFT code, 4 runs (93 atoms): 1,483 to 4,273 s each on 8 vCPUs (Intel Xeon).", "r²SCAN+rVV10 relaxation, 4 runs (93 atoms): 1,385 to 5,109 s each on 8 vCPUs (AMD EPYC, Intel Xeon).", "r²SCAN+rVV10 single point, 3 runs (93 atoms): 207 to 2,118 s each on 16 vCPUs (AMD EPYC, Intel Xeon).", "run in the DFT code that needed more memory, 2 runs: 119 to 581 s each on 8 vCPUs (AMD EPYC, Intel Xeon).", "rev-vdW-DF2 relaxation (93 atoms): 885 s on 8 vCPUs (AMD EPYC).", "rev-vdW-DF2 single point (93 atoms): 146 s on 16 vCPUs (Intel Xeon).", "vdW-DF2 relaxation (93 atoms): 1,960 s on 16 vCPUs (Intel Xeon).", "vdW-DF2 single point (93 atoms): 164 s on 16 vCPUs (Intel Xeon)."]}